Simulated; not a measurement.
{"title": "an adsorbed RuO₂Cl taking Cl from the terrace, and leaving as RuO₂Cl₂, on Ru(0001) with 4 Cl on the cell's terrace", "sort": "a metal adatom's uptake of a ligand, and its desorption", "process": "chemical etching, by neutral molecules or atoms in a vacuum, with no ions, light or solvent", "equation": "*RuO₂Cl + *Cl → RuO₂Cl₂(g)", "notation": "A star marks an atom or group that is bound to the metal, and (g) one molecule in the gas. The adatom is written with every ligand that touches it, whether or not that also touches the terrace.", "surface": "Ru(0001), with one Ru adatom as *RuO₂Cl, and 4 further Cl on the terrace in each cell (4.0 per nm²). A learned potential relaxed 240 arrangements, and DFT 3 of the lowest that have just those ligands on the adatom, a further Cl near it and a whole terrace. The lowest that kept those ligands and the terrace in DFT is used, and another form may be lower.", "series": [{"series": "A metal's adatom takes a ligand from the terrace and desorbs (the element that it takes: Cl; the atoms of that element that it already has: 1; its other ligands, which are O atoms: 2; the atoms of that element on the cell's terrace: 4)", "what_changes": "the metal and its face", "here": "Ru on Ru(0001)"}, {"series": "A metal's adatom takes a ligand from the terrace and desorbs (the metal and its face: Ru on Ru(0001); the atoms of that element that it already has: 1; its other ligands, which are O atoms: 2; the atoms of that element on the cell's terrace: 4)", "what_changes": "the element that it takes", "here": "Cl"}, {"series": "A metal's adatom takes a ligand from the terrace and desorbs (the metal and its face: Ru on Ru(0001); the element that it takes: Cl; its other ligands, which are O atoms: 2; the atoms of that element on the cell's terrace: 4)", "what_changes": "the atoms of that element that it already has", "here": 1}, {"series": "A metal's adatom takes a ligand from the terrace and desorbs (the metal and its face: Ru on Ru(0001); the element that it takes: Cl; the atoms of that element that it already has: 1; the atoms of that element on the cell's terrace: 4)", "what_changes": "its other ligands, which are O atoms", "here": 2}, {"series": "A metal's adatom takes a ligand from the terrace and desorbs (the metal and its face: Ru on Ru(0001); the element that it takes: Cl; the atoms of that element that it already has: 1; its other ligands, which are O atoms: 2)", "what_changes": "the atoms of that element on the cell's terrace", "here": 4}], "method": {"slab": "The slab was cut from the bulk crystal, with 4 atomic layers. The lowest 2 are held at the bulk's places. For this record DFT relaxed all but the 32 held atoms of the slab's 72 (Ru₆₅O₂Cl₅), in a periodic cell of 10.79 by 10.79 Å at 120° (1.01 nm²) that is 22.5 Å high.", "dft": "Plane-wave PAW DFT, with a cutoff of 540 eV (around which the plane waves fade out), a 3×3 mesh of k-points shifted from Γ by 0.5 and 0.5 of a step, Gaussian smearing of 0.2 eV and a dipole correction. Each gas is one molecule in a box, at the same cutoff. Structures were converged on r²SCAN+rVV10's own forces, to 0.03 eV/Å unless a doubt says otherwise, by our optimiser, in which a learned potential only chooses the next point. Each energy is then a single point with a search for lower electronic states, magnetic ones included. The values in rev-vdW-DF2 and RPBE are such single points on r²SCAN+rVV10's structures, and not those methods' own minima or saddles. RPBE has no dispersion term, so can put a state that dispersion binds, as it does a large adsorbed molecule, far too high.", "search": "Paths were searched with the potential PET-MAD (PET-MAD-S 1.6, learned from r²SCAN without spin), with D3(BJ) added. From 4 choices of reacting atoms it relaxed 464 poses with the bonds half made, tried to climb from 22 of them to saddles, and drove the bonds from 40 other starts, and found 49 paths, repeats included. The choices were of these sorts: with Cl pulled along the terrace; with Cl pulled off the terrace. 4 of the lowest paths were then tried in DFT. The record gives the lowest, preferring those without side reactions. Each saddle has a negative curvature in DFT, and was followed down on both sides. A lower path, or another reaction altogether, may exist. Beside those counts, a second search from 47 new starts, with another learned potential, offered DFT two further paths. The path leaves out a move of over 1 Å on the terrace. So a learned potential tried 268 hops, turns and uptakes, in search of a whole route, with any minima that the terrace's symmetry or an exchange of like atoms relates taken as one. DFT sized 2 routes, by a few steps of relaxation at new minima, and across the proposed modes of new saddles.", "zero_point_terms": "They are harmonic, from the vibrations of 9 atoms at and around the reacting bonds, with all the others held.", "warnings": "The optimiser's points go through the program's interface for dynamics, which can warn of a trajectory's energy whenever the search jumps to an unrelated structure. A real change of electronic state at a given structure shows against its single point, and is then listed as a doubt."}, "known_errors": ["This sort of step hasn't been checked against measurements. In a related check of 14 measured bonds of H, O, Cl and I atoms to metals, r²SCAN+rVV10 overbound by a mean 12% (28% in the four with a halogen), where RPBE erred by 5%.", "In 25 such steps whose site and path were searched again, from other seeds and harder, the barrier moved by a mean 0.09 eV (16%). It fell by 0.1 to 0.2 eV in four, and rose by 0.1 to 0.5 eV in six. ", "Energies are electronic ones, extrapolated to no smearing, with no zero-point, thermal or entropy terms and no spin–orbit coupling. They hold for this slab and coverage, and the slab's size wasn't varied for this case.", "The adatom stands for one that a step edge, an ion or earlier etching has supplied, and the cost of making it isn't included. Real metals often etch through a thicker reacted layer, or as dimers and trimers, which weren't calculated."], "doubts": ["Some of these results are doubtful; see the notes after them."], "reacting_bonds": {"mechanism_searched": "The adatom binds one more Cl, which may also stay bound to the terrace. The path ends at the adsorbed RuO₂Cl₂, if that has a minimum, and the desorption is then given only as an energy.", "bonds_to_form": ["Ru65–Cl69"], "bonds_free_to_break_or_stay": ["Ru49–Cl69", "Ru52–Cl69"]}, "outcome": "One saddle was found on the path. The step's largest rise is from the surface before the step to the products apart. The barrier counts from before a move of 3.9 Å to the path's start, whose own saddle wasn't located. At the path's end the new ligand is on 1 terrace atom.", "values": [{"quantity": "barrier", "definition": "The energy of the saddle less that of the surface before the step. The path itself starts 0.08 eV above the latter, and no saddle between those two was converged.", "eV": {"r²SCAN+rVV10": 0.5, "rev-vdW-DF2": 0.53, "RPBE": 0.66}, "agreement": "The slab's 2 methods with dispersion span 0.03 eV, or 6% of r²SCAN+rVV10's value.", "zero_point_term_to_add_eV": {"r²SCAN+rVV10": -0.02}}, {"quantity": "reverse barrier", "definition": "The energy of the saddle less that of the path's end.", "eV": {"r²SCAN+rVV10": 0.24, "rev-vdW-DF2": 0.25, "RPBE": 0.21}, "agreement": "The slab's 2 methods with dispersion span 0.01 eV, or 4% of r²SCAN+rVV10's value.", "zero_point_term_to_add_eV": {"r²SCAN+rVV10": 0.0}}, {"quantity": "largest rise", "definition": "Each method's own largest rise from one state to a later one, between the reactants and the products, among the states that it calculated. In r²SCAN+rVV10 it's from the surface before the step to the products apart.", "eV": {"r²SCAN+rVV10": 6.11, "rev-vdW-DF2": 5.47, "RPBE": 3.45}, "agreement": "The slab's 2 methods with dispersion span 0.64 eV, or 10% of r²SCAN+rVV10's value.", "zero_point_term_to_add_eV": {"r²SCAN+rVV10": -0.02}}, {"quantity": "reaction energy", "definition": "The energy of the products apart less that of the surface before the step. It's negative where the step releases energy. The surface after is the lowest of 3 relaxed forms.", "eV": {"r²SCAN+rVV10": 6.11, "rev-vdW-DF2": 5.47, "RPBE": 3.45}, "agreement": "The slab's 2 methods with dispersion agree on the sign, and span 0.64 eV, or 10% of r²SCAN+rVV10's value. RPBE, without dispersion, has the same sign as r²SCAN+rVV10.", "zero_point_term_to_add_eV": {"r²SCAN+rVV10": -0.02}}, {"quantity": "reaction energy before anything leaves", "definition": "The energy of the path's end less that of the surface before the step. The path's end may not be the adsorbed product's lowest form.", "eV": {"r²SCAN+rVV10": 0.26, "rev-vdW-DF2": 0.27, "RPBE": 0.45}, "agreement": "The slab's 2 methods with dispersion agree on the sign, and span 0.01 eV, or 4% of r²SCAN+rVV10's value. RPBE, without dispersion, has the same sign as r²SCAN+rVV10.", "zero_point_term_to_add_eV": {"r²SCAN+rVV10": -0.01}}, {"quantity": "desorption energy of what leaves", "definition": "The energy of the products apart less that of the path's end. It includes the surface's relaxation afterwards, and no barrier to it was searched for. The path's end may not be the adsorbed product's lowest form.", "eV": {"r²SCAN+rVV10": 5.85, "rev-vdW-DF2": 5.2, "RPBE": 3.0}, "agreement": "The slab's 2 methods with dispersion agree on the sign, and span 0.65 eV, or 11% of r²SCAN+rVV10's value. RPBE, without dispersion, has the same sign as r²SCAN+rVV10.", "zero_point_term_to_add_eV": {"r²SCAN+rVV10": -0.01}}, {"quantity": "reaction energy to the lowest adsorbed product found", "definition": "The energy of the lowest adsorbed product found, less that of the surface before the step. It came from a later check, which compared the minima that DFT had already met with any new ones that a learned potential proposed and DFT relaxed. No path to it is given. In it the adatom is on 3 terrace atoms, and has O at 1.88 Å (on 1 terrace atom), O at 1.88 Å (on 1 terrace atom), Cl at 2.46 Å (on 1 terrace atom) and Cl at 2.63 Å (on 3 terrace atoms).", "eV": {"r²SCAN+rVV10": -0.03, "rev-vdW-DF2": 0.03, "RPBE": 0.13}, "agreement": "The slab's 2 methods with dispersion lie on both sides of zero, and span 0.06 eV."}, {"quantity": "desorption energy from the lowest adsorbed product found", "definition": "The energy of the products apart less that of this adsorbed product. No barrier to it was searched for.", "eV": {"r²SCAN+rVV10": 6.14, "rev-vdW-DF2": 5.44, "RPBE": 3.31}, "agreement": "The slab's 2 methods with dispersion agree on the sign, and span 0.70 eV, or 11% of r²SCAN+rVV10's value. RPBE, without dispersion, has the same sign as r²SCAN+rVV10."}], "rate_constants": {"about": "log₁₀ of rates in s⁻¹ over one saddle at one site, by harmonic transition-state theory. Each takes its method's energies, and r²SCAN+rVV10's quantum vibrations of the atoms that the zero-point terms cover, with those under 50 cm⁻¹ raised to that. The spread is that of the methods with dispersion. It isn't the whole error, since tunnelling, other paths, anharmonic motion and the other atoms' entropy are left out. None is given where a barrier is too low for the theory, or from a molecule that the method binds by under 3kT. They haven't been checked against measurements, and aren't rates of growth or etching.", "tables": [{"of": "From the surface before the step over the saddle. The products lie above this saddle, so the whole step can be far slower.", "rates": [{"celsius": 25, "log10_per_second": {"r²SCAN+rVV10": 4.6, "rev-vdW-DF2": 4.2, "RPBE": 2.0}, "spread_in_decades": 0.4}, {"celsius": 250, "log10_per_second": {"r²SCAN+rVV10": 8.2, "rev-vdW-DF2": 8.0, "RPBE": 6.7}, "spread_in_decades": 0.2}, {"celsius": 600, "log10_per_second": {"r²SCAN+rVV10": 10.2, "rev-vdW-DF2": 10.0, "RPBE": 9.3}, "spread_in_decades": 0.2}]}, {"of": "Backwards from the path's end over the saddle.", "rates": [{"celsius": 25, "log10_per_second": {"r²SCAN+rVV10": 8.4, "rev-vdW-DF2": 8.2, "RPBE": 9.0}, "spread_in_decades": 0.2}, {"celsius": 250, "log10_per_second": {"r²SCAN+rVV10": 10.2, "rev-vdW-DF2": 10.1, "RPBE": 10.5}, "spread_in_decades": 0.1}, {"celsius": 600, "log10_per_second": {"r²SCAN+rVV10": 11.1, "rev-vdW-DF2": 11.1, "RPBE": 11.3}, "spread_in_decades": 0.0}]}]}, "notes": ["In the surface after the step the other adsorbed Cl atoms are in the lowest arrangement that was relaxed for this record, so the energies to the gas include their rearranging."], "states": {"about": "All of these are r²SCAN+rVV10's, unless a key names another method. An atom's number is its place in the cell, and a bonded neighbour is any atom within about 1.3 times the sum of the covalent radii, which at a saddle can be a mere contact. Energies count from the surface before the step, with any arriving gas far away. An imaginary wavenumber is from DFT's curvature along a direction that the optimiser's model gave, so its size is a lower limit. Where a molecule has no bound empty level, its LUMO is a state of its box. A d band's centre is taken from 10 eV below the Fermi level to 5 eV above. The dipole is the whole cell's, and is positive where its positive end is on top.", "in_order": [{"state": "the surface before the step", "is": "a minimum", "energy_eV": 0.0, "lengths_Å": {"Ru65–Cl69": 4.54, "Ru49–Cl69": 2.6, "Ru52–Cl69": 2.46}, "bonded_neighbours_Å": {"Ru49": "9 Ru at 2.55 to 2.72, Cl69 2.60", "Ru52": "Cl69 2.46, 9 Ru at 2.57 to 2.74", "Ru65": "O66 2.02, O67 2.02, Cl68 2.25, Ru59 2.26, Ru54 2.54, Ru58 2.54", "Cl69": "Ru53 2.43, Ru52 2.46, Ru49 2.60"}, "bader_charges_e": {"Ru49": 0.15, "Ru52": 0.12, "Ru65": 0.84, "Cl69": -0.46}, "work_function_eV": 5.86, "d_band_centres_from_the_fermi_level_eV": {"Ru49": -1.85, "Ru52": -1.78, "Ru65": -1.72}, "dipole_e_Å": -0.42}, {"state": "the path's start", "is": "a minimum", "energy_eV": 0.08, "lengths_Å": {"Ru65–Cl69": 4.32, "Ru49–Cl69": 3.07, "Ru52–Cl69": 2.43}, "other_bonds_since_the_reactants": "Ru55–Cl72, Ru59–O66 and Ru62–Cl68 formed, and Ru55–O67, Ru58–O66 and Ru62–Cl72 parted"}, {"state": "the saddle", "is": "a saddle", "energy_eV": 0.5, "lengths_Å": {"Ru65–Cl69": 3.21, "Ru49–Cl69": 3.42, "Ru52–Cl69": 3.34}, "angles_deg": {"Ru49–Cl69–Ru65": 92, "Ru52–Cl69–Ru65": 128}, "imaginary_wavenumber_per_cm": 100, "bonded_neighbours_Å": {"Ru49": "Cl70 2.50, 9 Ru at 2.55 to 2.73", "Ru52": "9 Ru at 2.55 to 2.73", "Ru65": "O67 1.84, O66 1.92, Ru58 2.36, Ru59 2.67, Ru54 2.69, Cl68 2.57", "Cl69": "Ru53 2.34"}, "bader_charges_e": {"Ru49": 0.15, "Ru52": 0.04, "Ru65": 0.96, "Cl69": -0.51}, "work_function_eV": 5.31, "dipole_e_Å": -0.12, "other_bonds_since_the_reactants": "Ru49–Cl70, Ru55–Cl72, Ru59–O66 and Ru62–Cl68 formed, and Ru55–O67, Ru58–O66 and Ru62–Cl72 parted"}, {"state": "the path's end", "is": "a minimum", "energy_eV": 0.26, "lengths_Å": {"Ru65–Cl69": 2.45, "Ru49–Cl69": 3.78, "Ru52–Cl69": 3.95}, "bonded_neighbours_Å": {"Ru49": "Cl70 2.48, 9 Ru at 2.56 to 2.72", "Ru52": "9 Ru at 2.55 to 2.72", "Ru65": "O67 1.89, O66 1.97, Ru58 2.33, Ru54 2.76, Ru59 2.79, Cl69 2.45, Cl68 2.54", "Cl69": "Ru53 2.43, Ru65 2.45"}, "bader_charges_e": {"Ru49": 0.13, "Ru52": 0.01, "Ru65": 1.0, "Cl69": -0.5}, "work_function_eV": 5.3, "dipole_e_Å": -0.11, "other_bonds_since_the_reactants": "Ru49–Cl70, Ru55–Cl72, Ru59–O66 and Ru62–Cl68 formed, and Ru55–O67, Ru58–O66, Ru59–Ru65 and Ru62–Cl72 parted"}, {"state": "the surface after the step", "is": "a minimum", "bonded_neighbours_Å": {"Ru49": "9 Ru at 2.56 to 2.72", "Ru52": "9 Ru at 2.55 to 2.71"}, "bader_charges_e": {"Ru49": -0.03, "Ru52": -0.03}, "work_function_eV": 4.97, "dipole_e_Å": 0.09}, {"state": "the leaving gas", "is": "a molecule of RuO₂Cl₂", "lengths_Å": {"Ru65–Cl69": 2.22}, "bonded_neighbours_Å": {"Ru65": "O66 1.67, O67 1.67, Cl69 2.22, Cl68 2.22", "Cl69": "Ru65 2.22"}, "bader_charges_e": {"Ru65": 1.87, "Cl69": -0.33}, "homo_lumo_gap_eV": {"r²SCAN+rVV10": 1.12}}]}, "structures": {"about": "Positions in Å of the reacting groups and the atoms that hold them, with the vacuum along +z. The minima and saddles are r²SCAN+rVV10's. The slab is periodic in its plane, so two bonded atoms may be printed a cell apart.", "the path's start": "Ru49 1.32 0.80 12.28; Ru52 2.72 -1.53 12.30; Ru53 4.03 0.73 12.29; Ru54 2.67 3.10 12.45; Ru58 5.47 3.05 12.20; Ru59 4.06 5.54 12.40; Ru62 8.02 3.13 12.36; Ru63 6.69 5.46 12.34; Ru65 4.60 3.77 14.25; O66 5.31 5.56 13.97; O67 2.86 3.25 14.42; Cl68 7.07 3.19 14.68; Cl69 3.29 -0.34 14.35", "the saddle": "Ru49 1.33 0.80 12.29; Ru52 2.71 -1.56 12.30; Ru53 4.03 0.76 12.31; Ru54 2.65 3.12 12.45; Ru58 5.47 3.06 12.19; Ru59 4.08 5.51 12.40; Ru62 8.01 3.12 12.35; Ru63 6.69 5.47 12.35; Ru65 4.56 3.67 14.28; O66 5.27 5.44 14.00; O67 2.73 3.47 14.36; Cl68 7.02 3.05 14.64; Cl69 3.81 0.57 14.62", "the path's end": "Ru49 1.34 0.79 12.30; Ru52 2.70 -1.56 12.29; Ru53 4.03 0.78 12.34; Ru54 2.65 3.16 12.45; Ru58 5.46 3.06 12.17; Ru59 4.09 5.48 12.41; Ru62 8.02 3.13 12.34; Ru63 6.69 5.48 12.36; Ru65 4.66 3.53 14.31; O66 5.24 5.38 14.00; O67 2.77 3.67 14.28; Cl68 7.14 3.08 14.65; Cl69 4.21 1.15 14.73"}, "notes_on_the_results": {"doubts": ["The single point of the lowest adsorbed product has a force of 0.30 eV/Å, where the run that made its structure had 0.02. That run had no spin, and the single point has moments."]}, "run_times": ["search for an adatom's site with the learned potential PET-MAD and D3(BJ), 2 runs (72 atoms): 664 to 998 s each on 16 vCPUs (AMD EPYC).", "r²SCAN+rVV10 relaxation, with the learned potential PET-MAD choosing the steps, 12 runs (67 to 72 atoms): 140 to 359 s each on 16 vCPUs (AMD EPYC, AMD EPYC 9755, Intel Xeon).", "r²SCAN+rVV10 single point, with a search for lower electronic states, 14 runs (67 to 72 atoms): 537 to 2,380 s each on 16 vCPUs (AMD EPYC, AMD EPYC 9755, Intel Xeon).", "r²SCAN+rVV10 relaxations of a molecule in the DFT code, from several shapes and spins (5 atoms): 970 s on 8 vCPUs (AMD EPYC).", "starts for a second search with the learned potential PET-MAD and D3(BJ), 2 runs (72 atoms): 177 to 238 s each on 8 vCPUs (AMD EPYC, Intel Xeon).", "searches for saddles and their ends with a learned potential, and not DFT, 7 runs (72 atoms): 45 to 152 s each on one shared H100.", "single points on a second search's paths with the learned potential PET-MAD and D3(BJ), 2 runs (72 atoms): 53 to 58 s each on 4 vCPUs (Intel Xeon).", "search for the step's paths with the learned potential PET-MAD and D3(BJ), 2 runs (72 atoms): 496 to 1,180 s each on 16 vCPUs (AMD EPYC, Intel Xeon).", "r²SCAN+rVV10 search for saddles and their ends in the DFT code, with the learned potential PET-MAD choosing the steps (72 atoms): 2,001 s on 16 vCPUs (AMD EPYC).", "relaxations with the learned potential PET-MAD and D3(BJ) (67 atoms): 364 s on 8 vCPUs (AMD EPYC).", "r²SCAN+rVV10 relaxation of a molecule in the DFT code, with the learned potential PET-MAD choosing the steps, 2 runs (5 atoms): 67 to 74 s each on 8 vCPUs (AMD EPYC).", "r²SCAN+rVV10 single point of a molecule in the DFT code, with a search for lower electronic states, 2 runs (5 atoms): 107 to 213 s each on 8 vCPUs (AMD EPYC, Intel Xeon).", "rev-vdW-DF2 single point of a molecule in the DFT code, with a search for lower electronic states (5 atoms): 81 s on 8 vCPUs (Intel Xeon).", "RPBE single point of a molecule in the DFT code, with a search for lower electronic states (5 atoms): 48 s on 8 vCPUs (Intel Xeon).", "rev-vdW-DF2 single point, with a search for lower electronic states, 2 runs (72 atoms): 259 to 489 s each on 16 vCPUs (AMD EPYC, AMD EPYC 9755).", "RPBE single point, with a search for lower electronic states, 2 runs (72 atoms): 267 to 352 s each on 16 vCPUs (AMD EPYC, Intel Xeon 6975P-C).", "rev-vdW-DF2 single points on 3 structures in the DFT code, with a search for lower electronic states (72 atoms): 1,007 s on 16 vCPUs (AMD EPYC).", "RPBE single points on 3 structures in the DFT code, with a search for lower electronic states (72 atoms): 1,612 s on 16 vCPUs (Intel Xeon 6975P-C).", "r²SCAN+rVV10 force constants by finite differences in the DFT code, 4 runs (67 to 72 atoms): 511 to 3,243 s each on 16 vCPUs (AMD EPYC, AMD EPYC 9755).", "r²SCAN+rVV10 force constants by finite differences in the DFT code (5 atoms): 198 s on 8 vCPUs (Intel Xeon).", "relaxations with a learned potential, and not DFT (72 atoms): 1 s on one shared H100.", "r²SCAN+rVV10 rough relaxation of a proposed minimum in the DFT code, with the learned potential PET-MAD choosing the steps, 10 runs (72 atoms): 155 to 295 s each on 16 vCPUs (AMD EPYC 9755, Intel Xeon 6975P-C).", "r²SCAN+rVV10 rough relaxation of a proposed saddle across its mode in the DFT code, with the learned potential PET-MAD choosing the steps, 11 runs (72 atoms): 188 to 317 s each on 16 vCPUs (AMD EPYC 9755, Intel Xeon 6975P-C)."]}